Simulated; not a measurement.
{"formula": "Ra3Fe2AmO9", "space_group": "P-3m1", "property": "Bader charges", "method": {"name": "r²SCAN+U (U = 2.5 eV on Fe), with Bader's analysis of the density", "program": "our DFT code", "known_error": "In our tests on over 100 crystals, our DFT code's and VASP's mean charges of an element differed by 0.01 e in the median, and by about 0.3 e at most, in perchlorates, where our DFT code's match a calculation with all the electrons."}, "notes": ["Sites are numbered by element in the order of the structure's list, and are given only where an element's atoms differ by 0.05 e or more.", "A Bader charge is not an oxidation state: in a salt it's usually smaller, and in an alloy it also counts how the atoms share the space.", "Our own script averages the atoms' charges, and gives any maximum of the density on a bond between two like atoms of a non-metal or metalloid to those atoms.", "The values leave out spin–orbit coupling.", "The remaining notes are on the crystal's structure and ground state.", "Nearly all the compounds of Am and Ra from which the hull is built are copies of like elements' compounds, so a missing competing phase is likelier than usual.", "A partly filled 5f shell has several states in r²SCAN, and a calculation can end in one that is up to 0.1 eV per atom above the lowest, with another gap and another ranking of the magnetic orders. In our tests against measurement, r²SCAN bound trivalent americium too weakly, by about 0.8 eV for each Am atom, and tetravalent by 0.4. So it can make americium divalent where it really isn't.", "The ground state's moments on americium are the spins alone, without the orbital moments that spin–orbit coupling brings. In trivalent americium, the usual kind, the orbital moment cancels the spin, so americium may really have no moment.", "r²SCAN puts the filled 5f levels of americium too high and the empty ones too low, so the real gap may be much wider than r²SCAN's, as it was by 1.5 to 2 eV in our tests of three dioxides.", "r²SCAN+U can choose the wrong magnetic order, or give one to a crystal that really has none."], "caution": "The crystal's structure or ground state is in some doubt; see the notes after the results.", "structure": {"cell": {"a": 5.875, "c": 7.233}, "sites": [["Ra", "1a", 0, 0, 0], ["Ra", "2d", "1/3", "2/3", 0.3253], ["Fe", "2d", "1/3", "2/3", 0.8568], ["Am", "1b", 0, 0, 0.5], ["O", "3e", 0.5, 0, 0], ["O", "6i", 0.1674, 0.8326, 0.6676]], "relaxed_in": "r²SCAN+U (U = 2.5 eV on Fe)", "starting_structure": "a guess, made by putting other elements into another crystal's structure, with its cell estimated from like compounds, by learned potentials and a fit to DFT's volumes"}, "values": {"mean_charges_e": {"Ra": 1.62, "Fe": 1.88, "Am": 2.41, "O": -1.23}, "charges_of_unlike_sites_e": {"O1": -1.31, "O2": -1.19}, "mean_basin_volumes_Å3": {"Ra": 23.9, "Fe": 8.0, "Am": 13.3, "O": 12.8}}, "ground_state": {"method": "r²SCAN+U", "program": "our DFT code", "energy_above_hull_meV_per_atom": 31, "magnetic_order": "antiferromagnetic"}, "notes_on_the_results": {"notes": ["The remaining notes are on the crystal's structure and ground state.", "The ground state's band edges weren't searched for again with spin–orbit coupling, so its gap with that may be too wide."]}, "run_times": {"this_property": ["Our DFT code, r²SCAN+U single point with Bader charges (30 atoms, 144 k-points, spin-polarised): 68 s on 16 vCPUs (Intel Xeon)."]}}